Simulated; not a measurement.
{"formula": "Ti2Pd2GaBi", "space_group": "I-42d", "property": "refractive index and optical absorption", "method": {"name": "r²SCAN with spin–orbit coupling, by independent particles, with the shift that would give HSE06's gap without the coupling, and without excitons, local fields or phonons", "program": "dft", "known_error": "In our tests it missed 15 measured gaps of compounds of Tl, Pb or Bi by 0.4 eV on average, mostly too low, and eight refractive indices were 4% too high."}, "notes": ["Each transition is smeared by 0.1 eV, which limits how well an onset is placed.", "The onsets share the error of HSE06's gap. In our tests on nine compounds of Pd, Pt or Ir without moments, none an oxide, fluoride or chloride, HSE06 missed the measured gap by 0.3 eV on average, either way.", "The remaining notes are on the crystal's structure and ground state.", "Without spin–orbit coupling, the gap in r²SCAN of a compound of Pb, Bi or Po can be far wider than the real one, as it is in PbTe and Bi₂Te₃."], "values": {"refractive_index_at_long_wavelengths": 4.79, "electronic_permittivity": 23.0, "refractive_index_at_589_nm": 4.63, "refractive_index_at_589_nm_by_polarisation": {"across c": 4.72, "along c": 4.46}, "birefringence_at_long_wavelengths": 0.016, "birefringence_at_589_nm": 0.251, "abbe_number": null, "onset_of_direct_absorption_at_1_per_μm_eV": 1.05, "onset_above_band_gap_eV": 0.39, "onset_of_direct_absorption_at_10_per_μm_eV": 1.35, "direct_absorption_at_589_nm_per_μm": 74, "efficiency_of_an_ideal_solar_cell_0.5_μm_thick_by_direct_absorption_percent": 16.5}, "structure": {"cell": {"a": 6.145, "c": 12.204}, "sites": [["Ti", "8c", 0, 0, 0.2426], ["Pd", "8d", 0.2318, 0.25, 0.125], ["Ga", "4a", 0, 0, 0], ["Bi", "4b", 0, 0, 0.5]], "relaxed_in": "r²SCAN", "starting_structure": "a calculated one from the Open Quantum Materials Database"}, "ground_state": {"method": "r²SCAN", "program": "dft", "energy_above_hull_meV_per_atom": 36, "magnetic_order": "none"}, "notes_on_the_results": {"notes": ["Every transition is moved up by 0.16 eV, which without the coupling would make the least direct gap 0.69 eV, as in HSE06. The coupling narrows r²SCAN's least direct gap by 0.02 eV, to 0.50 eV, which the shift makes 0.66 eV. It narrows r²SCAN's band gap by 0.03 eV, and the same change turns the 0.69 eV in HSE06 into 0.66 eV.", "Direct absorption that is under 1 per μm, but can still matter in a thick piece, begins at the least direct gap of 0.66 eV.", "The polarisations' onsets lie close together: their spread, from where one reaches 1 per μm to where all do, is 0.03 eV.", "Up to 8 eV, the mean ε₂, smoothed by 0.1 eV, has a peak of 35 at 1.8 eV.", "Light of 589 nm lies above the direct gap, so the index there is the real part of a complex one, which we haven't tested and which can change fast with the wavelength. The mean index doesn't rise from 656 nm to 486, where it is 5.35 and 3.68, so it has no Abbe number.", "Sunlight (AM1.5G) offers 61.1 mA/cm² above the band gap of 0.66 eV, of which a film 500 nm thick on a mirror, with no reflection at its front, absorbs 47.0. With only the radiative loss of a perfect absorber with that gap, a film's efficiency would be 16.5%.", "Without the coupling, by the same functional and shift, absorption would reach 1 per μm at 1.08 eV, which is 0.39 eV above its band gap of 0.69 eV; at 589 nm the absorption would be 72 per μm and the index 4.87; a film's efficiency would be 17.1%."]}, "run_times": {"this_property": ["r²SCAN single point (12 atoms, 36 k-points): 7 s on 4 vCPUs (AMD EPYC).", "HSE06 single point with band energies (12 atoms, 75 k-points, bands at 4 k-points): 31 s on 16 vCPUs (AMD EPYC).", "r²SCAN+SOC single point with band energies (12 atoms, 75 k-points, with a search for the band edges over many further k-points): 20 s on 16 vCPUs (AMD EPYC).", "r²SCAN+SOC ground state and band symmetries (12 atoms, 4×4×4 k-mesh): 53 s on 16 vCPUs (AMD EPYC).", "r²SCAN+SOC single point with independent-particle optics (12 atoms, 245 k-points, 6,615-point k-mesh for the optics, 348 bands): 22 min on 16 vCPUs (AMD EPYC).", "r²SCAN single point with independent-particle optics (12 atoms, 245 k-points, 6,615-point k-mesh for the optics, 174 bands): 2.6 min on 16 vCPUs (AMD EPYC).", "r²SCAN single point with independent-particle optics (12 atoms, 147 k-points, 174 bands, k·p interpolation between the k-points): 1.9 min on 4 vCPUs (AMD EPYC).", "Together these used 7.3 vCPU-hours."]}}